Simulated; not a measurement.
{"series": "Guests making the same hops into vacancies of amorphous Ti₃₈B₂₅N₃₇, in which only the guest changes", "guest": "Mg", "host": "amorphous Ti₃₈B₂₅N₃₇", "what": "One Mg atom on a site of Ti, hopping into a vacancy of that site's element beside it. A real glass needn't diffuse by vacancies, which can close up, above all when it's warm.", "method": "Plane-wave PAW DFT in our DFT code, in neutral cells at the host's own lattice, with a Gaussian smearing of 0.1 eV and no vibrational terms. r²SCAN relaxed the atoms to about 0.025 eV/Å, and ran climbing-image elastic bands to 0.06, at the one k-point (¼, ¼, ¼) and without the program's default test that a top has only one unstable direction. Its energies are single points with a search for lower electronic states, on a shifted 2×2×2 mesh, with a smooth cutoff centred on 510 eV, and are extrapolated to no smearing. PBEsol and RPBE have the same structures, scaled to the host's volume in that functional, with no relaxation or search of their own, so a very low barrier can come out negative. They start from r²SCAN's state, or for a foreign guest from V to Ni afresh, with a moment on it.", "search": "The learned potential PET-MAD-S 1.6 tried 24 random vacancies, each with up to three of its nearest like atoms. 24 stayed open at both ends of a hop with a barrier, and each took its easiest such hop. r²SCAN ran 12 of them for the host's own atom, and these are among those that it confirmed. So they aren't a fair sample of all its sites, and probably favour that atom over a guest. A guest starts from that atom's band. The potential also relaxed three bowed paths for it, and r²SCAN ran the lowest that went another way, if that was about as low. Other neighbours' hops, and the vacancy's way back round the guest, weren't tried.", "definitions": "The substitution energy is that of exchanging a host atom for the guest, with both elements as reservoirs. It and the binding count from any lower state to which the host relaxed once its atom was put back (host_settled_by_eV). A vacancy's formation energy is against its own element too. The binding is positive where the guest makes the vacancy cheaper to form. The barrier is the path's top over its start. The activation over the host's own atom is the guest's barrier, less that atom's on the same hop and less the binding. An element's reference is its crystal, relaxed in each functional: hexagonal close-packed Mg; hexagonal close-packed Ti. A rate is (kT/h) exp(−barrier/kT), with that prefactor assumed, for a guest that is already at the start. It ignores the hop back, and so is no rate of diffusion. Neighbours lie within 0.45 Å of the sum of the two covalent radii. Charges and volumes are Bader's, and are null where the program warned of unstable basins at or beside the guest, and for Be, whose charges proved erratic. Moments are Hirshfeld's, and in a host that is otherwise no magnet a small one on the cell alone may be an artefact. atoms_near lists those within 3.6 Å of the guest, by their x, y and z from it in Å. band is at the one k-point, and gives each image's distance of the guest from its start in Å, and its energy in eV. Of the other bands, an unfinished one was usually stopped as too high, so its top is no saddle, and one to no well ends under 0.05 eV below its top. band's_warnings are the program's own codes. estimated_change_at_a_relaxed_volume_eV comes from the pressures and the bulk modulus, and isn't included in any value.", "lab_check": "This sort of host hasn't been checked. In metallic glasses, changes between guests in the main method's mean activation over the host's own atom missed those in measured activation energies of diffusion by 105% of their size.", "known_errors": "Sites differ, and one guest's barriers in one host scatter by a median 60% of their mean. A missed path leaves a barrier too high. Twice as many bowed paths from another seed moved 48 barriers by a mean of 0.000 eV (0.0% of their mean size). Going from the one k-point to the mesh moved 1309 barriers of voids and vacancies by a mean of 0.05 eV (5% of their mean size), and a 3×3×3 mesh then moved 16 voids' barriers by a mean of 0.02 eV (1% of their mean size). VASP's r²SCAN, on the same structures, differed from 23 barriers by a mean of 0.005 eV (0.5% of their mean size). The test of a top's order left 13 voids' barriers unchanged, 12 of them in metallic glasses. Three more, in trial cells of nitrides, gave no comparison, as the repeat found a lower start. No larger cell was tried.", "the_host": {"cells": "3 periodic cells with no surface, chosen from four or five for a low energy and no strong Bragg peak, though so small a cell can be partly ordered or demixed. Learned potentials quenched them from the melt (NEP89, under 1 GPa, at about 7 and 8 K/ps; PET-MAD-S 1.6 at about 300 K/ps), with springs to keep hot anions from pairing. The learned PET-MAD-S 1.6 annealed each briefly and kept whichever of 400 or more local disturbances, swaps of unlike atoms among them, lowered it, and r²SCAN relaxed it to about zero stress. Such a glass can still settle further, and a deposited film can be more porous, less pure or crystalline.", "atoms_in_a_cell": {"B": 30, "N": 45, "Ti": 45}, "in_r²SCAN_without_spin": {"density_g_cm3": 4.27, "one_cell's_rough_bulk_modulus_GPa": 180, "states_at_the_Fermi_level_per_eV_and_atom": 0.31, "mean_Bader_charges_e": {"B": 0.27, "N": -1.88, "Ti": 1.7}}}, "over_the_hops": {"on_Ti_sites": {"substitution_energy_eV": {"count": 4, "mean": {"r²SCAN": 1.48, "PBEsol": 1.7, "RPBE": 1.44}, "r²SCAN's_range": [0.87, 1.96], "r²SCAN's_standard_error": 0.26, "methods'_agreement_beyond_0.05_eV": {"on_each_member's_sign": {"agree": 4, "disagree": 0}, "on_each_pair's_order": {"agree": 6, "disagree": 0}}}, "activation_over_the_host's_own_atom_eV": {"count": 3, "mean": {"r²SCAN": -1.32, "PBEsol": -1.37, "RPBE": -1.28}, "r²SCAN's_range": [-1.66, -1.12], "r²SCAN's_standard_error": 0.17, "methods'_agreement_beyond_0.05_eV": {"on_each_member's_sign": {"agree": 3, "disagree": 0}, "on_each_pair's_order": {"agree": 2, "disagree": 1}}}}}, "hops": [{"hop": 1, "cell": 1, "between_sites_of": "Ti", "doubts": ["Some of these results are doubtful; see the notes after them."], "substitution_energy_eV": {"r²SCAN": 1.83, "PBEsol": 1.96, "RPBE": 1.75}, "activation_over_the_host's_own_atom_eV": {"r²SCAN": -1.66, "PBEsol": -1.62, "RPBE": -1.51}, "barrier_of_the_host's_own_atom_eV": {"r²SCAN": 1.59, "PBEsol": 1.57, "RPBE": 1.51}, "vacancy's_formation_energy_with_no_guest_eV": {"PBEsol": 3.95, "RPBE": 3.15}, "in_r²SCAN": {"with_no_vacancy": {"distance_from_the_site_Å": 0.2, "neighbours": {"B": {"count": 2, "shortest_Å": 2.39, "mean_Å": 2.46}, "N": {"count": 3, "shortest_Å": 2.04, "mean_Å": 2.16}, "Ti": {"count": 7, "shortest_Å": 2.81, "mean_Å": 2.96}}, "charge_e": 1.66, "volume_Å³": 5.2, "moment_μB": 0.0}, "at_the_start": {"neighbours": {"B": {"count": 2, "shortest_Å": 2.4, "mean_Å": 2.42}, "N": {"count": 4, "shortest_Å": 2.08, "mean_Å": 2.26}, "Ti": {"count": 7, "shortest_Å": 2.67, "mean_Å": 3.02}}, "charge_e": 1.67, "volume_Å³": 5.2, "moment_μB": 0.0, "atoms_near": "N -1.35 1.24 0.97; N -1.22 -1.62 0.87; N 1.75 1.47 0.41; B 0.14 -0.98 -2.19; B 2.29 0.17 0.84; N -0.77 1.78 -1.50; Ti 0.16 2.66 -0.08; Ti -0.72 -2.68 -0.71; Ti -2.57 -0.29 1.28; Ti 2.19 -1.73 -1.06; Ti -1.81 0.37 -2.41; Ti 1.65 -1.47 2.42; Ti -2.53 2.33 -0.28"}, "at_the_top": {"neighbours": {"B": {"count": 2, "shortest_Å": 2.38, "mean_Å": 2.41}, "N": {"count": 3, "shortest_Å": 2.06, "mean_Å": 2.19}, "Ti": {"count": 7, "shortest_Å": 2.74, "mean_Å": 3.04}}, "charge_e": 1.67, "volume_Å³": 5.2, "moment_μB": 0.0, "atoms_near": "N -1.35 1.24 0.94; N -1.25 -1.62 0.90; N 1.72 1.42 0.42; B 0.11 -1.01 -2.15; B 2.27 0.13 0.86; N -0.89 1.88 -1.62; Ti 0.18 2.73 0.20; Ti -0.74 -2.69 -0.67; Ti -2.60 -0.27 1.23; Ti 2.17 -1.77 -1.03; Ti -1.88 0.31 -2.39; Ti 1.63 -1.50 2.45; Ti -2.51 2.35 -0.32"}, "moving_most_across_the_top": "Ti, 2.7 Å from the guest", "at_the_end": {"neighbours": {"B": {"count": 2, "shortest_Å": 2.41, "mean_Å": 2.46}, "N": {"count": 5, "shortest_Å": 2.14, "mean_Å": 2.19}, "Ti": {"count": 8, "shortest_Å": 2.74, "mean_Å": 3.02}}, "charge_e": 1.71, "volume_Å³": 4.8, "moment_μB": 0.0, "cell's_moment_μB": 0.4}, "jump_Å": 2.52, "neighbours_left_behind": 7, "other_atoms_that_moved_over_1_Å": [], "band": [[0.0, 0.0], [0.1, 0.12], [0.3, 0.1], [0.7, -0.63], [1.6, -0.52], [2.4, -0.76], [2.4, 0.06], [2.5, -0.04]], "band's_warnings": ["neb_end_point"], "moved_with_spin": false, "rise_in_the_cell's_pressure_from_start_to_top_GPa": -0.3, "estimated_change_at_a_relaxed_volume_eV": {"barrier": 0.0}}, "notes_on_the_results": {"doubts": ["Between its ends the band dips 0.7 eV below both, so the barrier isn't that of leaving the lowest state on the way."]}}, {"hop": 2, "cell": 2, "between_sites_of": "Ti", "substitution_energy_eV": {"r²SCAN": 0.87, "PBEsol": 1.14, "RPBE": 0.88}, "activation_over_the_host's_own_atom_eV": {"r²SCAN": -1.12, "PBEsol": -1.3, "RPBE": -1.14}, "barrier_of_the_host's_own_atom_eV": {"r²SCAN": 1.58, "PBEsol": 1.79, "RPBE": 1.52}, "vacancy's_formation_energy_with_no_guest_eV": {"r²SCAN": 2.52, "PBEsol": 2.88, "RPBE": 2.03}, "in_r²SCAN": {"with_no_vacancy": {"distance_from_the_site_Å": 0.2, "neighbours": {"B": {"count": 3, "shortest_Å": 2.33, "mean_Å": 2.47}, "N": {"count": 4, "shortest_Å": 2.04, "mean_Å": 2.16}, "Ti": {"count": 5, "shortest_Å": 3.03, "mean_Å": 3.11}}, "charge_e": 1.71, "volume_Å³": 5.1, "moment_μB": 0.0}, "at_the_start": {"neighbours": {"B": {"count": 3, "shortest_Å": 2.41, "mean_Å": 2.5}, "N": {"count": 4, "shortest_Å": 2.13, "mean_Å": 2.2}, "Ti": {"count": 4, "shortest_Å": 3.11, "mean_Å": 3.21}}, "charge_e": 1.73, "volume_Å³": 5.4, "moment_μB": 0.0, "atoms_near": "N -1.04 0.30 1.83; N -0.54 0.96 -1.83; N -0.19 -1.97 -0.80; N 2.20 -0.05 0.96; B 0.71 0.34 -2.28; B 2.19 1.05 0.04; B -0.20 1.44 2.22; B 2.19 0.66 -1.59; B 1.26 2.52 0.26; N 0.20 2.53 1.30; Ti -1.96 -1.34 2.01; Ti -1.29 -1.46 -2.46; Ti 1.67 -0.61 2.71; Ti 1.68 -1.90 -2.20; N 0.68 -0.62 -3.38; Ti 0.44 2.75 -2.24; B -0.07 -3.26 -1.50"}, "at_the_top": {"neighbours": {"B": {"count": 3, "shortest_Å": 2.39, "mean_Å": 2.52}, "N": {"count": 3, "shortest_Å": 1.96, "mean_Å": 2.06}, "Ti": {"count": 3, "shortest_Å": 3.22, "mean_Å": 3.31}}, "charge_e": 1.73, "volume_Å³": 6.1, "moment_μB": 0.0, "atoms_near": "N 0.01 0.28 -1.94; N -0.53 -0.42 1.89; N 0.69 1.74 1.21; B 0.36 0.71 2.25; B 1.84 1.74 0.22; B 1.25 -0.42 -2.29; B 2.72 0.23 0.01; N 0.37 -2.82 -0.88; N 2.91 -0.80 0.95; B 2.75 -0.12 -1.64; Ti -1.36 -2.12 2.00; Ti 1.05 2.02 -2.34; N -3.23 0.64 -0.71; Ti -0.73 -2.28 -2.49; N 1.93 2.87 -0.75; N 1.49 0.47 3.19; N -2.62 -2.41 0.45"}, "moving_most_across_the_top": "the guest", "at_the_end": {"neighbours": {"B": {"count": 1, "shortest_Å": 2.55, "mean_Å": 2.55}, "N": {"count": 4, "shortest_Å": 2.08, "mean_Å": 2.17}, "Ti": {"count": 4, "shortest_Å": 3.16, "mean_Å": 3.28}}, "charge_e": 1.74, "volume_Å³": 5.6, "moment_μB": 0.0}, "jump_Å": 2.27, "neighbours_left_behind": 8, "other_atoms_that_moved_over_1_Å": [], "band": [[0.0, 0.0], [0.5, 0.18], [1.0, 0.33], [1.3, 0.23], [1.7, -0.16], [2.1, -0.46], [2.3, -0.5]], "moved_with_spin": false, "rise_in_the_cell's_pressure_from_start_to_top_GPa": 0.46, "estimated_change_at_a_relaxed_volume_eV": {"barrier": -0.03}}}, {"hop": 3, "cell": 2, "between_sites_of": "Ti", "no_barrier": "The guest hardly rests at its start, as its path rises by under 0.05 eV, on the band or in the single points.", "no_binding": "The pair falls from its start with hardly any barrier, so that is no resting place.", "substitution_energy_eV": {"r²SCAN": 1.24, "PBEsol": 1.47, "RPBE": 1.21}, "barrier_of_the_host's_own_atom_eV": {"r²SCAN": 0.56, "PBEsol": 0.5, "RPBE": 0.58}, "vacancy's_formation_energy_with_no_guest_eV": {"r²SCAN": 2.94, "PBEsol": 3.47, "RPBE": 2.65}, "in_r²SCAN": {"with_no_vacancy": {"distance_from_the_site_Å": 0.3, "neighbours": {"B": {"count": 3, "shortest_Å": 2.33, "mean_Å": 2.51}, "N": {"count": 4, "shortest_Å": 2.07, "mean_Å": 2.11}, "Ti": {"count": 7, "shortest_Å": 2.8, "mean_Å": 3.01}}, "charge_e": 1.71, "volume_Å³": 4.7, "moment_μB": 0.0, "cell's_moment_μB": 0.7}, "at_the_start": {"neighbours": {"B": {"count": 3, "shortest_Å": 2.38, "mean_Å": 2.48}, "N": {"count": 5, "shortest_Å": 2.1, "mean_Å": 2.2}, "Ti": {"count": 4, "shortest_Å": 2.74, "mean_Å": 3.03}}, "charge_e": 1.72, "volume_Å³": 5.0, "moment_μB": 0.0, "cell's_moment_μB": 0.7, "atoms_near": "N 0.97 0.39 1.82; N -1.70 -1.04 0.70; N 0.15 -0.03 -2.16; N 2.05 -1.00 -0.18; N 0.60 2.17 -0.63; B 2.12 -0.22 1.04; B -2.09 0.15 1.32; B -0.32 2.51 0.47; Ti 1.25 -1.54 -1.89; Ti -2.86 -0.32 -0.86; N 0.09 -2.83 -1.10; Ti 2.09 2.12 0.99; Ti 1.48 1.59 -2.38; N -2.53 1.64 -1.30; N -2.02 0.75 2.61; Ti -2.65 2.19 0.64"}}}, {"hop": 4, "cell": 3, "between_sites_of": "Ti", "substitution_energy_eV": {"r²SCAN": 1.96, "PBEsol": 2.22, "RPBE": 1.92}, "activation_over_the_host's_own_atom_eV": {"r²SCAN": -1.18, "PBEsol": -1.2, "RPBE": -1.2}, "barrier_of_the_host's_own_atom_eV": {"r²SCAN": 1.06, "PBEsol": 1.11, "RPBE": 1.04}, "vacancy's_formation_energy_with_no_guest_eV": {"PBEsol": 3.96, "RPBE": 3.14}, "in_r²SCAN": {"with_no_vacancy": {"distance_from_the_site_Å": 0.1, "neighbours": {"B": {"count": 3, "shortest_Å": 2.43, "mean_Å": 2.48}, "N": {"count": 4, "shortest_Å": 2.05, "mean_Å": 2.07}, "Ti": {"count": 6, "shortest_Å": 2.83, "mean_Å": 2.91}}, "charge_e": 1.69, "volume_Å³": 4.6, "moment_μB": 0.0}, "at_the_start": {"neighbours": {"B": {"count": 2, "shortest_Å": 2.38, "mean_Å": 2.49}, "N": {"count": 4, "shortest_Å": 1.99, "mean_Å": 2.06}, "Ti": {"count": 4, "shortest_Å": 2.82, "mean_Å": 2.98}}, "charge_e": 1.7, "volume_Å³": 5.0, "moment_μB": 0.0, "atoms_near": "N -0.99 0.16 -1.72; N -1.29 0.44 1.46; N 1.64 -1.28 -0.28; N 1.58 1.45 -0.24; B -1.11 -0.93 1.89; B 0.59 2.48 -0.50; Ti 1.22 -1.22 -2.23; Ti -1.51 2.30 1.24; Ti 0.82 -2.76 0.98; Ti 3.04 0.11 0.11; B -1.28 -0.73 -2.80; B 1.67 -0.22 2.85; N 0.41 2.70 -1.92; N 0.16 3.28 0.67; Ti 2.06 2.43 1.43; N -0.76 -3.42 -0.11; N 2.73 0.54 2.16"}, "at_the_top": {"neighbours": {"B": {"count": 1, "shortest_Å": 2.21, "mean_Å": 2.21}, "N": {"count": 4, "shortest_Å": 1.95, "mean_Å": 2.18}, "Ti": {"count": 4, "shortest_Å": 2.85, "mean_Å": 3.09}}, "charge_e": 1.71, "volume_Å³": 5.4, "moment_μB": 0.0, "cell's_moment_μB": 0.4, "atoms_near": "N -0.54 0.97 -1.61; N -0.73 1.11 1.57; N 2.12 -0.57 -0.18; B -0.56 -0.19 2.13; N -0.21 -2.48 0.00; B -0.74 0.03 -2.68; Ti 1.83 -0.48 -2.13; Ti 1.50 -2.14 1.21; B 0.86 -2.77 -0.99; N 2.28 2.19 -0.19; Ti -1.43 -2.40 1.65; N 0.81 -2.24 -2.35; B 1.21 3.12 -0.40; Ti -0.92 2.97 1.33; N -3.40 0.69 0.07; Ti -2.69 1.12 -1.97; Ti -2.76 0.80 2.08"}, "moving_most_across_the_top": "the guest", "at_the_end": {"neighbours": {"B": {"count": 3, "shortest_Å": 2.53, "mean_Å": 2.59}, "N": {"count": 5, "shortest_Å": 2.11, "mean_Å": 2.27}, "Ti": {"count": 8, "shortest_Å": 2.83, "mean_Å": 3.18}}, "charge_e": 1.71, "volume_Å³": 5.0, "moment_μB": 0.0}, "jump_Å": 2.34, "neighbours_left_behind": 5, "other_atoms_that_moved_over_1_Å": [], "band": [[0.0, 0.0], [0.3, 0.12], [0.5, 0.31], [0.9, 0.4], [1.3, 0.38], [1.7, 0.16], [2.1, -0.18], [2.3, -0.36], [2.3, -0.43]], "moved_with_spin": false, "rise_in_the_cell's_pressure_from_start_to_top_GPa": 0.02, "estimated_change_at_a_relaxed_volume_eV": {"barrier": 0.0}}}], "run_times": ["r²SCAN relaxations and elastic bands in our DFT code, for a hop into a vacancy, 4 runs (119 atoms): 24 to 37 s each on one H200.", "searches for lower electronic states, and single points in r²SCAN, PBEsol and RPBE, in our DFT code, 6 runs (119 to 120 atoms): 26 to 88 s each on one H200.", "a search for paths on the learned potential PET-MAD-S 1.6, 4 runs (119 atoms): 727 to 780 s each on 4 vCPUs (AMD EPYC).", "r²SCAN relaxations and elastic bands in our DFT code, for a hop into a vacancy, 4 runs (119 atoms): 23 to 45 s each on one H100.", "searches for lower electronic states, and single points in r²SCAN, PBEsol and RPBE, in our DFT code, 9 runs (119 to 120 atoms): 28 to 120 s each on one H100.", "r²SCAN relaxations in our DFT code, of a guest on the host's site, 4 runs (120 atoms): 132 to 396 s each on 8 vCPUs (AMD EPYC, Intel Xeon).", "r²SCAN relaxation of an element's crystal in our DFT code, 2 runs (2 atoms): 7 to 12 s each on 8 vCPUs (AMD EPYC).", "PBEsol relaxation of an element's crystal in our DFT code, 2 runs (2 atoms): 6 to 8 s each on 8 vCPUs (AMD EPYC).", "RPBE relaxation of an element's crystal in our DFT code, 2 runs (2 atoms): 7 to 8 s each on 8 vCPUs (AMD EPYC)."]}